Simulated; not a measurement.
{"formula": "BaSrMnSe3", "space_group": "Pnma", "property": "band gap and magnetic moments under pressure", "method": {"name": "r²SCAN+rVV10, from cells of slightly less and more volume with the shape and atoms relaxed, at 0 K", "program": "dft", "known_error": "In our tests of r²SCAN on nine mostly stiff crystals without moments, the gap's dE/d ln V was on average 1.0 eV from the measured one and its dE/dP 7 meV per GPa, though a soft crystal's error per GPa can be many times that, and those tests say nothing of a magnet's slopes."}, "notes": ["The remaining notes are on the crystal's structure and ground state.", "Without a U, the gap in r²SCAN+rVV10 of a compound with moments on an open d shell can be several times too narrow.", "r²SCAN+rVV10 can choose the wrong magnetic order, or give one to a crystal that really has none."], "values": {"gap_slope_with_pressure_meV_per_GPa": -55.5, "gap_slope_with_log_volume_eV": 2.46, "least_direct_gap_slope_with_log_volume_eV": 2.46, "log_moment_slope_with_log_volume": 0.11, "hydrostatic_bulk_modulus_GPa": 44.3}, "structure": {"cell": {"a": 8.972, "b": 4.302, "c": 17.705}, "sites": [["Ba", "4c", 0.2396, 0.25, 0.0408], ["Sr", "4c", 0.0774, 0.25, 0.7821], ["Mn", "4c", 0.1286, 0.25, 0.3639], ["Se", "4c", 0.0048, 0.25, 0.6016], ["Se", "4c", 0.1854, 0.25, 0.226], ["Se", "4c", 0.3823, 0.25, 0.4206]], "relaxed_in": "r²SCAN+rVV10", "starting_structure": "a calculated one from the Open Quantum Materials Database"}, "ground_state": {"method": "r²SCAN+rVV10", "program": "dft", "energy_above_hull_meV_per_atom": 12, "band_gap_eV": 1.85, "magnetic_order": "antiferromagnetic"}, "notes_on_the_results": {"notes": ["With 2% less and more volume (steps of 0.02 in ln V), and the shape and atoms relaxed, in the same magnetic order, the pressure changes by +0.92 and −0.85 GPa, which is a bulk modulus of 44.3 GPa. Each 1% of volume changes a by 0.31%, b by 0.34% and c by 0.35%.", "The r²SCAN+rVV10 gap changes by −50 meV when squeezed and by +48 meV when stretched, so dE/d ln V is 2.46 eV and dE/dP is −55.5 meV per GPa.", "The gap stays direct, so the least direct gap has nearly the same slope.", "The integral of the spin density's size, which is 0.81 μB per atom, changes by −0.22% when squeezed and by +0.21% when stretched, so d ln m/d ln V is 0.11."]}, "run_times": {"this_property": ["r²SCAN+rVV10 relaxation in a fixed cell, 7 runs (48 atoms, 36 k-points, spin-polarised): from 2.1 min (3 steps) to 9.7 min (5 steps) on 16 vCPUs, summing to 31 min.", "r²SCAN+rVV10 single point with band energies, 3 runs (48 atoms, 36 k-points, bands at 20 k-points, spin-polarised): 2.3 to 3.6 min each on 16 vCPUs (Intel Xeon), summing to 9.2 min.", "Together these used 11 vCPU-hours."]}}